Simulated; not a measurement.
{"formula": "RaSn2Cl6", "space_group": "C2/m", "property": "band gap", "method": {"name": "HSE06, without phonons or spin–orbit coupling, but for the values that name the coupling", "program": "dft", "known_error": "In our tests on 31 oxides and halides of Zn, Cd, Ga, In, Ge, Sn or Sb, HSE06's gap was nearly always narrower than the measured one, by 0.55 eV on average."}, "notes": ["HSE06's band edges were sought on its k-mesh, at points where the ground state's bands lie at or near their edges, and where its own levels pointed to a narrower gap. So a place that symmetry doesn't fix is usually taken from those bands, and is only rough.", "The change that spin–orbit coupling makes to the gap is from HSE06 made self-consistent with it.", "If this is a halide perovskite, its gap with the coupling is far too narrow: in our tests by 0.5 eV with germanium, and in static cubic cells by 1.1 to 2.1 with tin and 1.5 with lead.", "Coordinates of k are in the reciprocal axes of the conventional cell.", "The remaining notes are on the crystal's structure and ground state.", "Nearly all the compounds of Ra from which the hull is built are copies of like elements' compounds, so a missing competing phase is likelier than usual."], "structure": {"cell": {"a": 10.871, "b": 5.471, "c": 9.932, "beta": 113.02}, "sites": [["Ra", "2a", 0, 0, 0], ["Sn", "4i", 0.2185, 0, 0.6513], ["Cl", "4i", -0.0058, 0, 0.6717], ["Cl", "4i", 0.298, 0, 0.2981], ["Cl", "4i", 0.3237, 0, 0.939]], "relaxed_in": "r²SCAN+rVV10", "starting_structure": "a guess, made by putting other elements into another crystal's structure, with its cell estimated from like compounds, by learned potentials and a fit to DFT's volumes"}, "values": {"band_gap_eV": 3.97, "gap_type": "indirect, but nearly direct", "valence_top_at": "near k = (0.04, 0.43, −0.51)", "conduction_bottom_at": "near k = (0, 0.4, 0.49)", "least_direct_gap_eV": 3.98, "least_direct_gap_at": "near k = (0, 0.4, 0.49)", "band_gap_with_spin_orbit_eV": 3.91, "least_direct_gap_with_spin_orbit_eV": 3.93}, "ground_state": {"method": "r²SCAN+rVV10", "program": "dft", "energy_above_hull_meV_per_atom": 40, "band_gap_eV": 3.46, "band_gap_with_spin_orbit_eV": 3.41, "magnetic_order": "none"}, "notes_on_the_results": {"notes": ["At their nearest, the two edges' k-points lie 0.04 Å⁻¹ apart."]}, "run_times": {"this_property": ["HSE06 single point with band energies, 2 runs (9 atoms): 12 s (15 k-points, bands at 2 k-points) and 17 s (24 k-points, bands at 6 k-points) on 16 vCPUs (Intel Xeon).", "HSE06+SOC single point with band energies (9 atoms, 15 k-points, bands at 2 k-points): 2.4 min on 32 vCPUs (AMD EPYC).", "Together these used 85 vCPU-minutes."]}}